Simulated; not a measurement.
{"formula": "Sr2ZrO4", "space_group": "I4/mmm", "property": "electronic permittivity and Born charges", "method": {"name": "HSE06 perturbation theory, with the ions held, on the structure from r²SCAN", "program": "dft", "known_error": "In our tests of HSE06 on 19 crystals without moments, the electronic permittivity was typically 2% from the measured one, and at worst 35% too low."}, "notes": ["The indices and the reflectance, at normal incidence, hold well below the gap and above the vibrations, and the polarisability is by Clausius and Mossotti's relation. A single permittivity is a mean over directions, and the single index and the reflectance follow from the mean electronic permittivity. The principal indices are listed lowest first, and the birefringence is their spread.", "Tensors have x along a and y in the plane of a and b, and a Born tensor is that of the atom at its site's listed position, with a row for each direction of the field. An element's sites are numbered in the structure's order.", "The structure's stability wasn't tested in HSE06.", "The remaining notes are on the crystal's structure and ground state.", "The gap in r²SCAN is typically 20 to 30% too narrow, by our tests."], "caution": "Some of these results are doubtful; see the notes after them.", "values": {"electronic_permittivity": 3.69, "refractive_index": 1.92, "principal_refractive_indices": [1.913, 1.913, 1.936], "birefringence": 0.023, "reflectance_below_the_gap": 0.099, "electronic_polarisability_Å3_per_formula_unit": 12.2, "electronic_permittivity_tensor": [[3.66, 0, 0], [0, 3.66, 0], [0, 0, 3.75]], "born_charges_e": [{"site": "Sr", "mean": 2.46, "tensor": [[2.32, 0, 0], [0, 2.32, 0], [0, 0, 2.75]]}, {"site": "Zr", "mean": 5.48, "tensor": [[5.69, 0, 0], [0, 5.69, 0], [0, 0, 5.08]]}, {"site": "O1", "mean": -2.71, "tensor": [[-1.87, 0, 0], [0, -4.6, 0], [0, 0, -1.66]]}, {"site": "O2", "mean": -2.49, "tensor": [[-1.93, 0, 0], [0, -1.93, 0], [0, 0, -3.63]]}]}, "structure": {"cell": {"a": 4.12, "c": 12.752}, "sites": [["Sr", "4e", 0, 0, 0.3528], ["Zr", "2a", 0, 0, 0], ["O", "4c", 0, 0.5, 0], ["O", "4e", 0, 0, 0.1653]], "relaxed_in": "r²SCAN", "starting_structure": "a calculated one from the Materials Project"}, "ground_state": {"method": "r²SCAN", "program": "dft", "energy_above_hull_meV_per_atom": 34, "magnetic_order": "none"}, "notes_on_the_results": {"notes": ["Those differ slightly, which adds to the error of any difference between the runs, and can by itself fail a check.", "The field's first k-mesh was too coarse, so HSE06's response is from a finer one.", "The remaining notes are on the crystal's structure and ground state.", "Another structure of this formula, one built by analogy in space group P4_2/ncm, lies 20 meV per atom below the crystal."]}, "run_times": {"this_property": ["HSE06 single point (7 atoms, 32 k-points): 5 s on 16 vCPUs (AMD EPYC).", "HSE06 DFPT permittivity and Born charges with their ground state (7 atoms, 32 k-points): 1.8 min on 16 vCPUs (AMD EPYC).", "HSE06 DFPT permittivity and Born charges with their ground state (7 atoms, 147 k-points, further k-points of its own for the field's response): 36 s on 16 vCPUs (AMD EPYC).", "Together these used 40 vCPU-minutes."]}}